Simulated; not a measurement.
{"formula": "CuP2", "space_group": "P2_1/c", "property": "relaxed structure and ground state", "method": {"name": "MS2", "program": "VASP 6.6.1", "in_general": "The crystal is relaxed with density functional theory in VASP, a plane-wave PAW code, using MS2, a meta-GGA functional, with spin. DFT starts from a learned potential's guess (PET-MAD or PET-OMat) where that lies near the starting structure, and from the starting structure too where the guess goes far. A few collinear magnetic orders are tried wherever a moment survives, and the relaxation keeps the starting symmetry unless such an order lowers it. All this is at 0 K, for perfectly ordered crystals, without zero-point energy, spin–orbit coupling, a Hubbard U or long-range dispersion forces. VASP gives the energies, forces and stresses, and our own optimiser moves the atoms and the cell, with the stress corrected for the finite cutoff. In our tests, runs on one structure settled in states up to 0.17 eV per atom apart, and volumes were up to 8% too small."}, "values": {"volume_Å3_per_atom": 15.77, "density_g_per_cm3": 4.4, "formation_energy_eV_per_atom": -0.084, "band_gap_eV": 1.02, "least_direct_gap_eV": 1.16, "magnetic_order": "none"}, "structure": {"cell": {"a": 5.761, "b": 4.772, "c": 7.462, "beta": 112.72}, "sites": [["Cu", "4e", 0.1449, 0.0357, 0.4193], ["P", "4e", 0.2475, 0.7213, 0.6987], ["P", "4e", 0.4065, 0.1154, 0.0797]], "relaxed_in": "MS2", "starting_structure": "a measured one from the Crystallography Open Database", "before_relaxation": {"space_group": "P2_1/c", "cell": {"a": 5.802, "b": 4.807, "c": 7.525, "beta": 112.68}, "sites": [["Cu", "4e", 0.1435, 0.0395, 0.4158], ["P", "4e", 0.2493, 0.7212, 0.6989], ["P", "4e", 0.4066, 0.1147, 0.0805]]}}, "measured": ["Measured at an unlisted temperature: a = 5.802 Å, b = 4.807 Å, c = 7.525 Å and β = 112.68° (Acta Chemica Scandinavica 19, 229, 1965; COD 1541349). The relaxed volume is 2.3% smaller. In the measured cell, the relaxed fractional coordinates put every atom within 0.03 Å of its measured place."], "notes_on_the_results": {"notes": ["Relaxed CuP₂: space group P2_1/c, 12 atoms in the primitive cell, 15.77 Å³ per atom, 4.40 g/cm³", "Neighbours: Cu has 4 P at 2.25 to 2.45 Å and 1 Cu at 2.43 Å [CuP₄, with angles of 96 to 120°; 1 more P at 3.27 Å]. P1 has 2 P at 2.18 and 2.20 Å and 3 Cu (1 at 2.31, 1 at 2.39 and 1 at 2.45 Å). P2 has 3 P (1 at 2.18, 1 at 2.19 and 1 at 2.20 Å) and 1 Cu at 2.25 Å.", "Formation energy: −0.084 eV per atom, from fcc Cu (space group Fm-3m) and black P (space group Cmce; measured enthalpies usually start from red P or else from white P, which lies higher).", "Magnetism: no moments survive from a start with parallel spins.", "Band gap (MS2): 1.02 eV, indirect, from a point near k = (0, 0.37, 0) to a point near k = (0.07, 0, 0.19). The least direct gap is 1.16 eV, at a point near k = (0.02, 0, 0.18). Here k is in the reciprocal axes of the conventional cell."]}, "run_times": {"this_calculation": ["VASP, MS2 single point (12 atoms, 24 k-points, spin-polarised, light settings): 3.8 min on 4 vCPUs (AMD EPYC).", "VASP, MS2 single point (12 atoms, 120 k-points): 3.0 min on 16 vCPUs (Intel Xeon).", "The learned potential PET-OMat, finite-difference Hessian to precondition DFT's relaxation, 2 runs (12 atoms): 9 to 13 s each on 4 vCPUs (Intel Xeon).", "VASP, MS2 relaxation, 2 runs (12 atoms): 5.3 min (24 k-points, 4 steps) and 7.8 min (120 k-points, 3 steps) on 16 vCPUs.", "VASP, MS2 single point with band energies (12 atoms, 48 k-points, bands at 204 k-points): 7.0 min on 16 vCPUs (AMD EPYC).", "Together these used 6.4 vCPU-hours."]}}